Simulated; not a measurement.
{"formula": "HfVCu2Ge4", "space_group": "P4mm", "property": "electric field gradients and quadrupole couplings", "method": {"name": "r²SCAN", "program": "dft", "known_error": "In our tests on 74 crystals, none a known magnet or with a U, 83 quadrupole couplings lay typically 10% from the measured ones, but small ones can be far off, and in four salts with nearly degenerate d orbitals Fe's Mössbauer splittings were mostly 1.6 to 3 times too large."}, "notes": ["The gradients are for atoms at rest. Vzz is the tensor's principal value of largest size. A coupling is the size of eQVzz/h, for the isotope's tabulated quadrupole moment Q (Stone, IAEA, INDC(NDS)-0833, 2021). A site's number counts its element's sites in the structure's order.", "Spin–orbit coupling is left out, which can move the gradients at and beside Hf. In our tests it moved some heavy elements' by next to nothing, and Bi's in Bi₂Se₃ by over half.", "The gradients are those of the magnetic state, whose order, uneven filling of the orbitals or slight distortion can give a site a gradient or an asymmetry that the structure's symmetry forbids. Where it makes a site's atoms differ, the largest is given. An NQR line leaves out the hyperfine field of that order, which would split it."], "caution": "Some of these results are doubtful; see the notes after them.", "structure": {"cell": {"a": 3.68, "c": 8.883}, "sites": [["Hf", "1a", 0, 0, 0], ["V", "1b", 0.5, 0.5, 0.4615], ["Cu", "2c", 0.5, 0, 0.722], ["Ge", "1a", 0, 0, 0.5403], ["Ge", "1b", 0.5, 0.5, 0.9062], ["Ge", "2c", 0.5, 0, 0.2451]], "relaxed_in": "r²SCAN", "starting_structure": "a calculated one from the Open Quantum Materials Database"}, "values": {"sites": {"Hf": {"Vzz_1e21_V_per_m2": 3.35, "asymmetry": 0.0, "isotope": "177Hf", "quadrupole_coupling_size_MHz": 273, "highest_NQR_line_MHz": 58.5}, "V": {"Vzz_1e21_V_per_m2": -2.45, "asymmetry": 0.0, "isotope": "51V", "quadrupole_coupling_size_MHz": 3.09, "highest_NQR_line_MHz": 0.661}, "Cu": {"Vzz_1e21_V_per_m2": 1.75, "asymmetry": 0.11, "Vzz_axis": "along c", "isotope": "63Cu", "quadrupole_coupling_size_MHz": 9.31, "highest_NQR_line_MHz": 4.66}, "Ge1": {"Vzz_1e21_V_per_m2": 6.69, "asymmetry": 0.0, "isotope": "73Ge", "quadrupole_coupling_size_MHz": 31.7, "highest_NQR_line_MHz": 5.29}, "Ge2": {"Vzz_1e21_V_per_m2": 12.2, "asymmetry": 0.0, "isotope": "73Ge", "quadrupole_coupling_size_MHz": 57.6, "highest_NQR_line_MHz": 9.6}, "Ge3": {"Vzz_1e21_V_per_m2": -10.2, "asymmetry": 0.14, "isotope": "73Ge", "quadrupole_coupling_size_MHz": 48.2, "highest_NQR_line_MHz": 8.02}}}, "ground_state": {"method": "r²SCAN", "program": "dft", "energy_above_hull_meV_per_atom": 51, "magnetic_order": "ferromagnetic", "kind_of_order_is_decided_in_this_method": false}, "notes_on_the_results": {"notes": ["By Löwdin's projections, Cu's d orbitals hold 9.71 electrons, and dxy + dx²−y² − (dxz + dyz)/2 − dz² is +0.03, with z along the axis of Vzz. These counts move charge from anions to cations, so they compare only between sites with like neighbours, and to about 0.03 electron. A positive imbalance makes Vzz more positive, but uneven p orbitals, which aren't counted, often outweigh it.", "At Hf, V, Ge1, Ge2 and Ge3, a coarser mesh of k-points may change the gradient by up to a quarter, or by 0.04 × 10²¹ V/m² where it is small.", "The remaining notes are on the crystal's structure and ground state.", "The magnetic order is undecided, since the lowest states are too close to rank with confidence. DFT often gives a metal weak moments that the real one lacks, so this one's may not be real."]}, "run_times": {"this_property": ["r²SCAN single point with electric field gradients, 2 runs (8 atoms, spin-polarised): 75 s (1,440 k-points) and 2.4 min (3,388 k-points) on 16 vCPUs (AMD EPYC).", "r²SCAN single point (8 atoms, 784 k-points, spin-polarised): 3.0 min on 4 vCPUs (AMD EPYC).", "Together these used 70 vCPU-minutes."]}}